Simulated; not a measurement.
{"formula": "BaMnO2At", "space_group": "Cmcm", "property": "electric field gradients and quadrupole couplings", "method": {"name": "r²SCAN+U+rVV10 (U = 1.7 eV on Mn)", "program": "dft", "known_error": "In our tests on 74 crystals, none a known magnet or with a U, 83 quadrupole couplings lay typically 10% from the measured ones, but small ones can be far off, and in four salts with nearly degenerate d orbitals Fe's Mössbauer splittings were mostly 1.6 to 3 times too large."}, "notes": ["The gradients are for atoms at rest. Vzz is the tensor's principal value of largest size. A coupling is the size of eQVzz/h, for the isotope's tabulated quadrupole moment Q (Stone, IAEA, INDC(NDS)-0833, 2021).", "Spin–orbit coupling is left out, which can move the gradients at and beside At. In our tests it moved some heavy elements' by next to nothing, and Bi's in Bi₂Se₃ by over half.", "We haven't compared a gradient at At with measurement, so the known error doesn't cover it.", "The gradients are those of the magnetic state, whose order, uneven filling of the orbitals or slight distortion can give a site a gradient or an asymmetry that the structure's symmetry forbids. Where it makes a site's atoms differ, the largest is given. An NQR line leaves out the hyperfine field of that order, which would split it.", "The remaining notes are on the crystal's structure and ground state.", "Nearly all the compounds of At from which the hull is built are copies of like elements' compounds, so a missing competing phase is likelier than usual.", "Spin–orbit coupling, left out unless a result names it, is strong in At. In our r²SCAN tests it raised four astatides' formation energies by 0.2 eV per At atom, lowered KAtF₄'s by as much, and narrowed the astatides' gaps by up to 0.9 eV.", "In our tests on oxides, the gap in r²SCAN with a U missed measured ones by 0.5 eV on average, and was about as often too wide as too narrow.", "With spin–orbit coupling a gap in r²SCAN+U+rVV10 is usually too narrow, so it needn't be nearer the real one than the gap without.", "r²SCAN+U+rVV10 can choose the wrong magnetic order, or give one to a crystal that really has none."], "caution": "The crystal's structure or ground state is in some doubt; see the notes after the results.", "structure": {"cell": {"a": 6.17, "b": 14.222, "c": 5.572}, "sites": [["Ba", "4c", 0, 0.1028, 0.25], ["Mn", "4c", 0, 0.495, 0.25], ["O", "8e", 0.2911, 0, 0], ["At", "4c", 0, 0.7355, 0.25]], "relaxed_in": "r²SCAN+U+rVV10 (U = 1.7 eV on Mn)", "starting_structure": "a guess, made by putting other elements into another crystal's structure, with its cell estimated from like compounds, by learned potentials and a fit to DFT's volumes"}, "values": {"sites": {"Ba": {"Vzz_1e21_V_per_m2": -7.21, "asymmetry": 0.17, "isotope": "137Ba", "quadrupole_coupling_size_MHz": 41.1, "highest_NQR_line_MHz": 20.7}, "Mn": {"Vzz_1e21_V_per_m2": 9.97, "asymmetry": 0.22, "Vzz_axis": "along b", "isotope": "55Mn", "quadrupole_coupling_size_MHz": 79.5, "highest_NQR_line_MHz": 23.6}, "O": {"Vzz_1e21_V_per_m2": -3.5, "asymmetry": 0.44, "isotope": "17O", "quadrupole_coupling_size_MHz": 2.17, "highest_NQR_line_MHz": 0.627}, "At": {"Vzz_1e21_V_per_m2": 26.3, "asymmetry": 0.24}}}, "ground_state": {"method": "r²SCAN+U+rVV10", "program": "dft", "energy_above_hull_meV_per_atom": 6, "magnetic_order": "antiferromagnetic"}, "notes_on_the_results": {"notes": ["By Löwdin's projections, Mn's d orbitals hold 5.09 electrons, and dxy + dx²−y² − (dxz + dyz)/2 − dz² is −0.28, with z along the axis of Vzz. These counts move charge from anions to cations, so they compare only between sites with like neighbours, and to about 0.03 electron. A positive imbalance makes Vzz more positive, but uneven p orbitals, which aren't counted, often outweigh it.", "The remaining notes are on the crystal's structure and ground state.", "The electrons with a U may settle in several states, and this is the lowest that a search found in this cell."]}, "run_times": {"this_property": ["r²SCAN+U+rVV10 single point with electric field gradients (10 atoms, 160 k-points, spin-polarised): 27 s on 16 vCPUs (Intel Xeon).", "r²SCAN+U+rVV10 single point (10 atoms, 160 k-points, spin-polarised): 50 s on 16 vCPUs (Intel Xeon).", "Together these used 21 vCPU-minutes."]}}